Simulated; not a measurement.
{"formula": "Li8PbO6", "space_group": "R-3", "property": "point defect", "of": {"defect": "Cl on O's site"}, "method": {"name": "r²SCAN supercell at one k-point, searched from several starting structures in PBEsol, corrected for its size, and set against HSE06's band edges", "program": "VASP 6.6.1, with our DFT code for the band edges and the permittivity, and pydefect 0.10.1 for the correction"}, "notes": ["Charges from +1 to −1 were calculated, in a supercell of 90 atoms whose images lie 9.9 Å apart. There, at one mean-value k-point, away from Γ, VASP relaxed eleven defect structures with PBEsol, and then, with r²SCAN, the best at each charge that the defect held. A relaxation stops, often at its first step in the second functional, once it is predicted to gain under 4 meV more in the first or 8 meV in the second, and that gain is counted. One that runs out of steps may have up to 50 meV left. The size correction (after Kumagai and Oba) uses a static permittivity of 11.9 to 12.2 by axis.", "Only the nearest neighbours are listed, so longer bonds may be left out. In such a compound of Pb, HSE06's gap may be too wide as well as too narrow, and the levels' depths err with it. The edges' error also passes into the formation energies of charged states, and of those with a shallow or localised carrier.", "The remaining notes are on the crystal's structure and ground state.", "The gap in r²SCAN is typically 20 to 30% too narrow, by our tests."], "caution": "Some of these results are doubtful; see the notes after them.", "structure": {"cell": {"a": 5.521, "c": 15.626}, "sites": [["Li", "6c", 0, 0, 0.3491], ["Li", "18f", 0.0199, 0.3712, 0.8787], ["Pb", "3a", 0, 0, 0], ["O", "18f", 0.0083, 0.3559, 0.7507]], "relaxed_in": "r²SCAN", "starting_structure": "a measured one from the Crystallography Open Database"}, "values": {"host_band_gap_eV": 4.08, "stable_charges": [1, 0], "further_charges_may_be_stable": true, "transition_levels": [{"charges": "+1/0", "above_valence_band_eV": null, "below_conduction_band_eV": null}], "formation_energy_with_fermi_level_at_valence_band_top_eV": {"+1": -0.39, "0": null, "-1": 6.57}, "formation_energy_with_fermi_level_in_mid_gap_eV": 1.65, "growth_for_these_energies": {"favours_the_defect": "most", "chemical_potentials_from_elements_at_0_K_eV": {"Cl": -1.87, "O": -1.4}, "in_equilibrium_with": ["solid Li₂O from the Materials Project", "solid LiCl from the Materials Project", "solid PbO from the Materials Project"]}, "unpaired_electrons": {"+1": 0, "0": 1}}, "ground_state": {"method": "r²SCAN", "program": "our DFT code", "energy_above_hull_meV_per_atom": 0, "magnetic_order": "none"}, "notes_on_the_results": {"notes": ["Aligned by the mean electrostatic potential, HSE06's valence-band top lies 0.76 eV below r²SCAN's, and its conduction-band bottom 0.23 eV above r²SCAN's, whose gap is 3.10 eV with the supercell's settings. These values leave out spin–orbit coupling, which widens the ground state's gap by 0.02 eV. Unless it is said below, a deep level stays put while those edges move, so its depth changes by that edge's shift.", "It isn't known whether the defect can turn negative.", "At a charge of +1, it has 6 Li at 2.13 to 2.47 Å and 1 Pb at 2.62 Å, where O had 6 Li at 1.87 to 2.49 Å and 1 Pb at 2.19 Å. At a charge of 0 the defect has the localised electron. 30% of its orbital is on one Pb, with 55% in all on five O nearby. The Pb's 5 bonds to O, of 2.09 to 2.18 Å, lengthen by between 0.05 and 0.15 Å, and its bond to Cl, of 2.62 Å, lengthens by 0.08 Å.", "At a charge of −1 it or the atoms near it can rearrange, but the best such structure that was found misses being stable by 0.18 eV where it comes nearest: it has 5 Li at 2.09 to 2.41 Å, where O had 5 Li at 1.87 to 2.12 Å and 1 Pb at 2.19 Å (of which 1 Pb is now 2.76 Å away), and lies 0.4 Å off the site.", "The following capture's numbers are only for information, and aren't settled, since the energy of one of its two charges isn't. At a charge of 0 the defect can capture a hole from the valence-band top, which frees 2.70 eV. The atoms then move, by 1.8 amu^½ Å in mass-weighted distance, and give 1.17 eV to phonons, so the emission peaks at 1.53 eV. Of that relaxation, 0.41 eV is the correction for the cell's size, mostly for the ions' polarisation beyond it. The motion and its forces are only those within the cell. By the forces that set off that motion, the phonons' mean energy is 66 meV, and so the Huang–Rhys factor is 18. That makes the band 0.65 eV wide at half its height in the cold, and 0.71 eV at 300 K. The two states' parabolas cross 0.50 eV up, which is the classical barrier to capture without light. Any error in HSE06's gap passes into these energies.", "At a charge of 0 the electron is loosely trapped. In our tests such ones came out up to 1.1 eV deeper than in HSE06, so that charge's energy and levels aren't settled.", "These numbers aren't settled, and are only for information. With the Fermi level at the valence-band top, the formation energy came out at 2.31 eV at a charge of 0. A localised carrier's energy is from an orbital of the distorted cell without it, and moves with its band edge from r²SCAN to HSE06. Counted from the valence-band top, the runs put the level (+1/0) at 2.70 eV.", "Cl₂ and O₂ are taken as no richer than at 1000 K and 1 bar, and all else is at 0 K. With the Fermi level less than 0.39 eV above the valence-band top its energy is below zero, so it would form until it had pushed the Fermi level back."], "on_the_method": {"known_error": "Twenty donors' levels were 0.15 eV from measured ones on average, but the seven deeper than 0.1 eV were 0.4 off and the worst 1.4; formation energies were 0.5 eV off for Schottky and Frenkel pairs, nearly all in halides, and a like calculation of neutral oxygen vacancies was 0.8 eV off."}}, "run_times": {"this_property": ["Our DFT code, r²SCAN single point (15 atoms, 4×4×4 k-mesh): 6 s on 4 vCPUs (AMD EPYC).", "Our DFT code, HSE06 single point with band energies (15 atoms, 50 k-points, bands at 2 k-points): 29 s on 16 vCPUs (AMD EPYC).", "Our DFT code, r²SCAN single point with band energies (15 atoms, 196 k-points, bands at 4 k-points): 7 s on 4 vCPUs (AMD EPYC).", "Our DFT code, r²SCAN DFPT Γ-point phonons, permittivity and Born charges with their ground state (15 atoms, 4×4×4 k-mesh, further k-points of its own for the field's response): 15 s on 16 vCPUs (AMD EPYC).", "pydefect, finite-size charge corrections, 13 runs: 2 to 5 s each on 4 vCPUs (Intel Xeon), summing to 31 s.", "Its runs, timed or not, include those on the perfect crystal, and any on an element, but not those behind its hull of competing phases."]}}